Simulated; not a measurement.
{"formula": "La2Ru2Al", "space_group": "Immm", "property": "optical response and colour of a metal", "method": {"name": "r²SCAN", "program": "dft", "known_error": "In our tests on 21 metals, its reflectance near 633 nm missed the measured one by 4 percentage points in the median, but by 19 to 28 in copper, TiN and AuAl₂, and in an earlier test by 38 in VN."}, "notes": ["The spectrum is that of independent particles, without local fields or spin–orbit coupling. The free electrons' damping isn't calculated, but taken as 0.1 eV. The transitions between bands are smeared by 0.1 eV, and their lifetimes, which would smooth peaks and dips, are left out.", "A reflectance is a flat surface's at normal incidence, and the colour is that of its mirror reflection in daylight. They and ε are means over polarisations. The film is free-standing and has that mean ε, and the sunlight is AM1.5G. The sphere is far smaller than the wavelength, and a value for a range is a mean over photon energy. The dip is the lowest clear local minimum from 390 to 750 nm, and its place is only rough.", "r²SCAN misplaces the f levels of La, so the transitions from or to them are unreliable.", "The lowest plasmon is taken as the first energy at which ε₁ rises through zero with an ε₂ under 2, or under 5 if that zero is sharp. The strongest peak of energy loss can lie far higher. Over 8 eV ε₁ often grazes zero, so the plasmon can be many eV wide, and another zero could have counted. Its energy hasn't been tested against measurement."], "structure": {"cell": {"a": 4, "b": 6.147, "c": 8.923}, "sites": [["La", "4i", 0, 0, 0.3034], ["Ru", "4g", 0, 0.2527, 0], ["Al", "2b", 0, 0.5, 0.5]], "relaxed_in": "r²SCAN", "starting_structure": "a calculated one from the Alexandria database"}, "values": {"unscreened_plasma_energy_of_free_electrons_eV": 4.19, "least_unscreened_plasma_energy_over_polarisations_eV": 3.24, "polarisation_of_plasmon_and_onset": "along a", "lowest_plasmon_eV": 12.03, "interband_onset_eV": null, "reflectance_percent": {"450 nm": 58, "550 nm": 52, "633 nm": 52, "650 nm": 52}, "permittivity_at_633_nm": {"ε1": 5.5, "ε2": 21}, "dip_in_reflectance": {"wavelength_nm": 630, "reflectance_percent": 52}, "interband_ε2": {"0.5 eV": 35, "0.75 eV": 42, "1 eV": 31, "1.25 eV": 30, "1.5 eV": 23, "2 eV": 21, "3 eV": 20, "5 eV": 6.5}, "colour_CIELAB": {"L*": 78, "a*": 1, "b*": -4, "C*": 5}, "sunlight_absorbed_by_an_opaque_piece_percent": 43, "daylight_through_a_10_nm_film_percent": 20, "width_of_hyperbolic_range_eV": 0.0, "absorption_of_a_small_sphere_in_water_um2_per_um3": {"400 to 700 nm": 11, "700 to 1350 nm": 5.1}, "mean_interband_ε2_from_800_to_2500_nm": 33}, "ground_state": {"method": "r²SCAN", "program": "dft", "energy_above_hull_meV_per_atom": 76, "magnetic_order": "none"}, "notes_on_the_results": {"notes": ["The free electrons' plasma energy is 4.19 eV (5.3 along a, 3.2 along b and 3.8 along c). The plasmon is given for light polarised along a, where the crystal conducts best. That polarisation's ε₁ first rises through zero at 1.82 eV, but with an ε₂ of 21 that is too damped to count as a plasmon. The lowest zero that is sharp, or has little loss, is the plasmon at 12.03 eV.", "Up to 8 eV, the mean ε₂ of the transitions between bands has a local peak of 42 at 0.7 eV. For light polarised along a, the ε₂ of the transitions between bands is already over 1 at 0.3 eV, the lowest energy that is looked at, so no onset is given. A clear window, in which it stays under 1 just above the plasmon, is looked for only where the plasmon lies under 5 eV.", "At 633 nm, depending on the polarisation, it reflects 53% along a, 53% along b and 50% along c, a contrast of 3 points.", "The absorption of a small sphere of it in water has no strong, clear peak between 0.5 and 5 eV, but rises to 85 μm² per μm³ by 5 eV. The sphere's plasmon needs ε₁ near −3.5 and a small ε₂.", "From 0.44 eV to 1.81 eV, ε₁ is negative for one polarisation and positive for another, and that is the widest of several such stretches. But to count as hyperbolic it has to be larger in size than ε₂ in both, and no such range is 0.05 eV wide. Within that stretch it comes nearest at 0.56 eV, where ε is −43 + 57i along a, 27 + 36i along b and −15 + 54i along c.", "The remaining notes are on the crystal's structure and ground state.", "Another structure of this formula, one built by analogy with a form of Ce₂Ru₂Al, in space group Cmce, lies 46 meV per atom below the crystal."]}, "run_times": {"this_property": ["r²SCAN single point with independent-particle optics (5 atoms, 576 k-points, 288-point k-mesh for the optics, 96 bands, k·p interpolation between the k-points): 38 s on 4 vCPUs (AMD EPYC)."]}}